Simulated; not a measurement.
{"formula": "Li4Pa3NpSe8", "space_group": "R-3m", "property": "altermagnetism and spin splitting", "method": {"name": "r²SCAN", "program": "dft", "known_error": "Its classing of a given order agreed with a second analysis for all 137 antiferromagnets in our tests, so it is as sure as the calculated order and structure."}, "notes": ["These values belong to the calculated collinear order, which may well not be the real one, and another order would have others.", "The values leave out spin–orbit coupling.", "The remaining notes are on the crystal's structure and ground state.", "Few compounds of Pa have been made, so a missing competing phase is likelier than usual.", "A partly filled 5f shell has several states in r²SCAN, and a calculation can end in one that is up to 0.1 eV per atom above the lowest, with another gap and another ranking of the magnetic orders.", "The moments on protactinium and neptunium are the spins alone, without the orbital moment, which opposes the spin and is usually as large or larger. The real moments on protactinium and neptunium, and their order, may be quite different, or they may vanish.", "r²SCAN puts the filled 5f levels of protactinium and neptunium too high and the empty ones too low, which can close a gap.", "r²SCAN can give a metal moments that are too large, or that the real one lacks, and can choose the wrong order."], "caution": "The crystal's structure or ground state is in some doubt; see the notes after the results.", "structure": {"cell": {"a": 8.107, "c": 19.998}, "sites": [["Li", "3a", 0, 0, 0], ["Li", "9e", 0.5, 0, 0], ["Pa", "9d", 0.5, 0, 0.5], ["Np", "3b", 0, 0, 0.5], ["Se", "6c", 0, 0, 0.255], ["Se", "18h", 0.1657, 0.8343, 0.0796]], "relaxed_in": "r²SCAN", "starting_structure": "a calculated one from the Alexandria database"}, "values": {"is_altermagnet": false, "largest_spin_moment_within_a_sphere_μB": 3.74}, "ground_state": {"method": "r²SCAN", "program": "dft", "energy_above_hull_meV_per_atom": 33, "magnetic_order": "antiferromagnetic", "kind_of_order_is_decided_in_this_method": false}, "notes_on_the_results": {"notes": ["In the calculated order, spins are parallel out to 7.02 Å, and opposed in all of the Np–Pa pairs at 7.06 Å and in all of the Pa–Pa pairs at 7.06 Å. The real crystal's pattern can be another.", "It isn't an altermagnet, since a translation takes one spin's atoms to the other's, which makes the two spins' bands the same at every k-point. None of the orders that were searched is one.", "The remaining notes are on the crystal's structure and ground state.", "The magnetic order is undecided, since the lowest states are too close to rank with confidence.", "Spin–orbit coupling takes the ground state's density of states at the Fermi level from 0.22 to 0.54 per eV per atom. So large a change may come from a sharp peak, and is then unreliable."]}}